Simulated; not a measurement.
{"conductor": "NiAl (CsCl type)", "boundary": "Σ3 (111)[1-10] symmetric tilt boundary", "disorientation_deg": 60.0, "guest": "C as an interstitial", "series": ["The resistance that guests add to the Σ3 (111)[1-10] symmetric tilt boundary of NiAl (CsCl type)", "The resistance that C adds to conductors' grain boundaries"], "method": "Landauer transmission at zero bias between two semi-infinite perfect crystals, from plane-wave PAW DFT in our DFT code, in r²SCAN, PBEsol and LAK (the meta-GGA of Lebeda, Aschebrock and Kümmel), all on one structure. The junction's potential comes from a slab of 62 atoms, with about 15 Å or more of each crystal, k-points that span 38 Å or more, a Gaussian smearing of 0.1 eV and no search for lower electronic states. Each crystal's potential comes from a bulk run of its own. The plane waves fade out smoothly around 480 eV in r²SCAN, 390 eV in PBEsol and 570 eV in LAK. The conductance per area, G, is averaged over the electrons' energies at 300 K, with the atoms at rest, and is summed over 1,303 inequivalent k-points in r²SCAN, which the program refined. With G₁ and G₂ the perfect crystals' ballistic conductances, the specific resistance is 1/G − (1/G₁ + 1/G₂)/2, a formula that takes the arriving electrons' directions to be randomised. 1 fΩ m² is 10⁻¹⁵ Ω m². Those sizes and methods are of the cell with 7.04 guests per nm². The clean boundary has the same cutoffs, in its own repeat.", "structure_found_by": "The clean boundary is flat, ordered and at 0 K. 665 trials on interatomic potentials, ranked by the learned potential PET-MAD, proposed its forms, at the crystal's own composition. r²SCAN relaxed the best in a periodic bicrystal, whose boundaries are about 14 Å apart, and this is the lowest that ended soundly, or the simplest that ties with it. It was then set between two perfect crystals at r²SCAN's lattice, which were held at the offset of that bicrystal's grains, and r²SCAN relaxed the 21 Å between them again, in a slab with about 7 Å or more of each. At 1.76 guests per nm², a learned potential proposed the guest's sites, r²SCAN relaxed 5 of them, and the lowest sound one was taken. Each denser cell starts from that site in a smaller repeat, with no new search, so it needn't be the lowest form at its coverage, and whether it would form wasn't calculated. Every cell was relaxed as a bicrystal with guests at one of its two boundaries, whose grains could part and slide, and then between perfect crystals as the clean one was. The guests are an ordered array, and not a random one. The dilute guest had no moment over 0.1 μB, so no cell has spin.", "tests": "On 15 ordered grain boundaries in 11 conductors, 25 Å of each crystal in the slab changed the resistance by at most 0.5%. Relaxing a region about 10 Å thicker around each of those boundaries changed its resistance by at most 2%. As a second code, SIESTA with TBtrans repeated 200 of our smaller ordered boundaries in PBEsol, on the same structures and by the same formula. Of those, 95 had a guest, and 183 were drawn at random. It gave no result on 2 more. Our DFT code's whole resistance differed from SIESTA's by a median 1.3%, and by at most 20%. In seven null tests, in which the guest was the host's own atom in a shaken supercell, the resistance came within 1.5% of the clean boundary's, and our margin for a real change is twice that. Without the refined run, what the guests add in the main method moved by a median 0.2% of the clean boundary's resistance, and by at most 3%, in 51 cells of 19 cases. A null test at copper's coherent twin was then 3.6% off, so without that run the margin is 7% at a boundary that reflects under a tenth.", "lab_check": "We found no usable measurement of what a known amount of an impurity adds to a boundary's resistance. On elemental metals' clean boundaries this method missed its lab check, as in earlier studies, since real polycrystals resisted up to several times as much.", "the_dilute_site": {"about": "In r²SCAN, PBEsol and RPBE, on r²SCAN's structures, scaled to each method's lattice, at a fixed length and at 0 K. A negative energy favours the boundary over the guest's lowest such site in the bulk. In 20 tests, twice the area moved such an energy by about 0.04 eV on average (3 to 6% of the mean size), and by 0.2 eV at most. The lab check above isn't of these energies.", "sort": "an added atom", "distance_from_the_boundary's_plane_A": 0.0, "segregation_energy_eV": {"r²SCAN": -1.32, "PBEsol": -1.21, "RPBE": -1.14}}, "by_coverage": [{"guests_per_nm2": 1.76, "guests'_spacing_along_their_rows_and_between_those_A": [8.1, 7.0], "doubts": ["Some of these results are doubtful; see the notes after them."], "results": {"r²SCAN": {"specific_resistance_fOhm_m2": 0.953, "conductance_per_fOhm_m2": 0.5324, "perfect_crystal's_ballistic_conductance_per_fOhm_m2": 1.08, "percent_of_channels_reflected": 50.7, "program's_estimate_of_the_k_sum's_error_in_the_conductance_percent": 0.8}, "PBEsol": {"specific_resistance_fOhm_m2": 0.914, "conductance_per_fOhm_m2": 0.5444, "perfect_crystal's_ballistic_conductance_per_fOhm_m2": 1.08, "percent_of_channels_reflected": 49.8, "program's_estimate_of_the_k_sum's_error_in_the_conductance_percent": 0.9}, "LAK": {"specific_resistance_fOhm_m2": 0.994, "conductance_per_fOhm_m2": 0.5204, "perfect_crystal's_ballistic_conductance_per_fOhm_m2": 1.08, "percent_of_channels_reflected": 51.7, "program's_estimate_of_the_k_sum's_error_in_the_conductance_percent": 0.7}}, "clean_boundary's_specific_resistance_fOhm_m2": {"r²SCAN": 0.7, "PBEsol": 0.679, "LAK": 0.718}, "added_resistance_fOhm_m2": {"r²SCAN": 0.253, "PBEsol": 0.235, "LAK": 0.276}, "added_as_percent_of_the_clean": {"r²SCAN": 36, "PBEsol": 35, "LAK": 38}, "agreement": "All 3 methods with a value have it raise the resistance, by 35% to 38%.", "in_r²SCAN": {"guest's_neighbours_within_1.25_times_its_shortest_bonds_A": {"Ni": [1.84, 1.84], "Al": [2.05, 2.06, 2.13, 2.13]}, "widening_over_the_clean_boundary_A": 0.07, "grains'_slide_from_the_start_A": 0.0, "largest_change_in_a_distance_under_3.5_A_from_the_start_A": 0.01, "guest's_Bader_charge_e": -2.3}, "notes_on_the_results": {"doubts": ["In r²SCAN and PBEsol and LAK this cell or the clean one lacks the second, refined self-consistent run, so their difference is less sure."]}}, {"guests_per_nm2": 3.52, "guests'_spacing_along_their_rows_and_between_those_A": [4.0, 7.0], "doubts": ["Some of these results are doubtful; see the notes after them."], "results": {"r²SCAN": {"specific_resistance_fOhm_m2": 0.791, "conductance_per_fOhm_m2": 0.5823, "perfect_crystal's_ballistic_conductance_per_fOhm_m2": 1.08, "percent_of_channels_reflected": 46.1, "program's_estimate_of_the_k_sum's_error_in_the_conductance_percent": 0.7}, "PBEsol": {"specific_resistance_fOhm_m2": 0.761, "conductance_per_fOhm_m2": 0.5936, "perfect_crystal's_ballistic_conductance_per_fOhm_m2": 1.08, "percent_of_channels_reflected": 45.2, "program's_estimate_of_the_k_sum's_error_in_the_conductance_percent": 0.7}, "LAK": {"specific_resistance_fOhm_m2": 0.823, "conductance_per_fOhm_m2": 0.5712, "perfect_crystal's_ballistic_conductance_per_fOhm_m2": 1.08, "percent_of_channels_reflected": 47.0, "program's_estimate_of_the_k_sum's_error_in_the_conductance_percent": 0.7}}, "clean_boundary's_specific_resistance_fOhm_m2": {"r²SCAN": 0.7, "PBEsol": 0.679, "LAK": 0.718}, "added_resistance_fOhm_m2": {"r²SCAN": 0.092, "PBEsol": 0.082, "LAK": 0.105}, "added_as_percent_of_the_clean": {"r²SCAN": 13, "PBEsol": 12, "LAK": 15}, "agreement": "All 3 methods with a value have it raise the resistance, by 12% to 15%.", "in_r²SCAN": {"guest's_neighbours_within_1.25_times_its_shortest_bonds_A": {"Ni": [1.85, 1.85], "Al": [2.03, 2.03, 2.11, 2.11]}, "widening_over_the_clean_boundary_A": 0.13, "grains'_slide_from_the_start_A": 0.0, "largest_change_in_a_distance_under_3.5_A_from_the_start_A": 0.2, "guest's_Bader_charge_e": -2.35}, "notes_on_the_results": {"doubts": ["In r²SCAN and PBEsol and LAK this cell or the clean one lacks the second, refined self-consistent run, so their difference is less sure."]}}, {"guests_per_nm2": 7.04, "guests'_spacing_along_their_rows_and_between_those_A": [4.0, 3.5], "doubts": ["Some of these results are doubtful; see the notes after them."], "results": {"r²SCAN": {"specific_resistance_fOhm_m2": 1.06, "conductance_per_fOhm_m2": 0.5044, "perfect_crystal's_ballistic_conductance_per_fOhm_m2": 1.08, "percent_of_channels_reflected": 53.3, "program's_estimate_of_the_k_sum's_error_in_the_conductance_percent": 0.6}, "PBEsol": {"specific_resistance_fOhm_m2": 1.01, "conductance_per_fOhm_m2": 0.5168, "perfect_crystal's_ballistic_conductance_per_fOhm_m2": 1.08, "percent_of_channels_reflected": 52.3, "program's_estimate_of_the_k_sum's_error_in_the_conductance_percent": 0.5}, "LAK": {"specific_resistance_fOhm_m2": 1.11, "conductance_per_fOhm_m2": 0.4914, "perfect_crystal's_ballistic_conductance_per_fOhm_m2": 1.08, "percent_of_channels_reflected": 54.4, "program's_estimate_of_the_k_sum's_error_in_the_conductance_percent": 0.6}}, "clean_boundary's_specific_resistance_fOhm_m2": {"r²SCAN": 0.7, "PBEsol": 0.679, "LAK": 0.718}, "added_resistance_fOhm_m2": {"r²SCAN": 0.356, "PBEsol": 0.332, "LAK": 0.389}, "added_as_percent_of_the_clean": {"r²SCAN": 51, "PBEsol": 49, "LAK": 54}, "agreement": "All 3 methods with a value have it raise the resistance, by 49% to 54%.", "in_r²SCAN": {"guest's_neighbours_within_1.25_times_its_shortest_bonds_A": {"Ni": [1.86, 1.86], "Al": [2.03, 2.03, 2.13, 2.13]}, "widening_over_the_clean_boundary_A": 0.2, "grains'_slide_from_the_start_A": 0.01, "largest_change_in_a_distance_under_3.5_A_from_the_start_A": 0.31, "guest's_Bader_charge_e": -2.29}, "notes_on_the_results": {"doubts": ["In r²SCAN and PBEsol and LAK this cell or the clean one lacks the second, refined self-consistent run, so their difference is less sure."]}}], "the_boundary": {"about": "In r²SCAN, for the clean boundary in the periodic bicrystal. A bond joins unlike atoms within 3.1 Å. An atom is disturbed if its neighbours lie, as a root mean square, over a tenth of the shortest bond from their places in either grain.", "lattice_constants_A": [2.864, 2.864, 2.864], "energy_J_m2": 0.834, "excess_volume_A3_per_A2": 0.34, "repeat's_area_A2": 14.2, "the_boundary's_plane_is": "a mirror", "disturbed_atoms_per_nm2": 35.2, "net_bonds_missing_per_nm2": 14.1, "shortest_distances_A": {"bicrystal": {"Al–Al": 2.83, "Al–Ni": 2.34, "Ni–Ni": 2.36}, "bulk": {"Al–Al": 2.86, "Al–Ni": 2.48, "Ni–Ni": 2.86}}}, "structure_at_7.04_guests_per_nm2": {"guest's_place_among_the_atoms_between_counted_from_0": 12, "repeat_in_the_plane_A": [[4.05, 0.0, 0.0], [2.025, 3.5074, 0.0]], "lower_crystal": {"fills_the_heights_below_A": 3.064, "vectors_A": [[-2.025, 3.5074, 0.0], [-4.05, 0.0, 0.0], [-2.025, 1.1691, 1.6534]], "atoms_A": [["Ni", 3.041, 1.77, 4.304], ["Al", 3.041, 1.77, 6.784]]}, "atoms_between_A": [["Al", 5.066, 2.941, 3.473], ["Ni", 3.041, 1.77, 4.3], ["Al", 1.015, 0.61, 5.128], ["Ni", 5.065, 2.956, 5.951], ["Al", 3.04, 1.783, 6.781], ["Ni", 1.015, 0.617, 7.596], ["Al", 5.065, 2.945, 8.441], ["Ni", 3.04, 1.761, 9.264], ["Al", 1.015, 0.611, 10.041], ["Ni", 5.065, 2.946, 10.966], ["Al", 3.04, 1.792, 11.797], ["Ni", 1.015, 0.65, 12.388], ["C", 3.04, 2.805, 13.668], ["Al", 5.065, 2.786, 13.668], ["Ni", 1.015, 0.65, 14.948], ["Al", 3.04, 1.792, 15.54], ["Ni", 5.065, 2.946, 16.371], ["Al", 1.015, 0.611, 17.296], ["Ni", 3.04, 1.761, 18.072], ["Al", 5.065, 2.945, 18.895], ["Ni", 1.015, 0.616, 19.74], ["Al", 3.04, 1.783, 20.556], ["Ni", 5.065, 2.956, 21.386], ["Al", 1.015, 0.61, 22.209], ["Ni", 3.041, 1.77, 23.037], ["Al", 5.066, 2.941, 23.863]], "upper_crystal": {"fills_the_heights_above_A": 24.272, "vectors_A": [[2.025, -3.5074, 0.0], [4.05, 0.0, 0.0], [2.025, -1.1691, 1.6534]], "atoms_A": [["Ni", 3.041, 1.77, 18.072], ["Al", 3.041, 1.77, 20.552]]}}, "run_times": ["r²SCAN relaxation between two leads, in our DFT code, 2 runs (41 to 42 atoms): 14 to 109 s each on 16 vCPUs (AMD EPYC, Intel Xeon Platinum 8488C).", "r²SCAN relaxation of a bicrystal and its third vector, in our DFT code (129 atoms): 18 s on one H100.", "r²SCAN relaxation of a bicrystal and its third vector, in our DFT code (128 atoms): 12 s on 32 vCPUs (AMD EPYC).", "r²SCAN relaxation between two leads, in our DFT code, 2 runs (83 to 161 atoms): 15 to 19 s each on one H100.", "r²SCAN transmission in our DFT code, 2 runs (123 to 241 atoms): 1,625 to 7,985 s each on 32 vCPUs (Intel Xeon).", "PBEsol transmission in our DFT code, 2 runs (123 to 241 atoms): 1,104 to 2,720 s each on 32 vCPUs (AMD EPYC, AMD EPYC 9755).", "LAK transmission in our DFT code, 2 runs (123 to 241 atoms): 1,378 to 17,008 s each on 32 vCPUs (Intel Xeon).", "r²SCAN transmission in our DFT code, 2 runs (61 to 62 atoms): 159 to 1,056 s each on 16 vCPUs (Intel Xeon 6975P-C).", "PBEsol transmission in our DFT code, 2 runs (61 to 62 atoms): 207 to 432 s each on 16 vCPUs (AMD EPYC, Intel Xeon).", "LAK transmission in our DFT code, 2 runs (61 to 62 atoms): 148 to 1,270 s each on 16 vCPUs (AMD EPYC, Intel Xeon 6975P-C).", "r²SCAN relaxation of a bicrystal and its third vector, in our DFT code, 4 runs (32 to 65 atoms): 16 to 93 s each on 16 vCPUs (AMD EPYC, Intel Xeon)."]}